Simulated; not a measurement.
{"material": "A free film of polar orthorhombic (Pca2₁) ZrO2 with (100) faces, 8 layers of cations thick, at its crystal's own lattice, bare", "series": ["A free film of polar orthorhombic (Pca2₁) ZrO2 with (100) faces, at its crystal's own lattice, bare. What changes is the thickness.", "A free film of a compound in the phase polar orthorhombic (Pca2₁) with (100) faces, 8 layers of cations thick, at its crystal's own lattice, bare. What changes is the compound.", "A free film of ZrO2 with faces that come from the fluorite cube's {100}, 8 layers of cations thick, at its crystal's own lattice, bare. What changes is the phase and its face.", "A free film of polar orthorhombic (Pca2₁) ZrO2 with (100) faces, 8 layers of cations thick, bare. What changes is the strain.", "A free film of polar orthorhombic (Pca2₁) ZrO2 with (100) faces, 8 layers of cations thick, at its crystal's own lattice, with both faces ended alike. What changes is the ending."], "method": "Plane-wave PAW DFT in VASP 6.6.1, with static nuclei and a 600 eV cutoff, on a neutral periodic film of Zr16O32 with 14 Å of vacuum and a dipole correction. It was cut from the crystal's r²SCAN+rVV10 structure (indexed on a cell of 5.273, 5.062 and 5.085 Å at 90.0°, 90.0° and 90.0°), with a face of 5.062 × 5.085 Å at 90.0°. Energies are on a 2×2 k-mesh that is shifted off Γ. Levels are on a 2×2 one with Γ, which can miss a band's edge, and so are HSE06's energies, as differences from r²SCAN+rVV10's. One-shot HSE06 is HSE06's energy and levels on r²SCAN+rVV10's orbitals, without self-consistency. There is no vibrational energy, substrate or electrode. The learned potential PET-MAD, with an electrostatic term of ours, relaxed 157 arrangements of a face on 1 cut between the layers of cations, with the inside held, and then 10 whole films. It also relaxed 12 starts made from the forms that like films take at another thickness or strain, in a smaller cell or in a like compound. With steps from PET-MAD, r²SCAN+rVV10 relaxed 1 structure. No larger cell was searched, and no other phase unless this film or a like one fell into it. Every atom was free, with no symmetry. The other functionals' values are single points on that structure and on its crystal's. By our own marks, a film keeps its phase if at most a twentieth of its middle layers' bonds break, as few are new, and as vectors they lie within 0.35 Å of the crystal's on average. A bond that moves by over 1.2 Å counts as broken.", "known_errors": ["r²SCAN+rVV10's bare surface energies, as means over Wulff shapes, against 17 measured on oxides, nearly all by calorimetry on powders: 28% off on average (our mark is 25%), and 7 are too large in size; the changes between them are 79% off (mark 50%), and 37 of 49 go the right way. This missed our marks. The measurements disagree too: monoclinic ZrO2 has 3.45 J/m² by its heat of solution (Radha et al., 2009), and 1.93 by that of adsorbing water (Drazin and Castro, 2015).", "r²SCAN+rVV10's shifts of the outer atoms, against 18 from diffraction on TiO2, Al2O3, MgO and ZnO: 64% off on average (our mark is 40%), and 12 are too large in size; 16 of 18 have the right sign. This missed our marks.", "The crystals' ionisation energies in HSE06, one-shot or self-consistent, against 9 from photoemission on oxides and GaN: 7% off on average (our mark is 10%), and 3 are too large in size; the changes between them are 71% off (mark 50%), and 24 of 27 go the right way. This missed our marks.", "A search with twice the effort, from another seed, found a lower form, by over 0.02 J/m², in 0 of 40 bare films that keep their phase. The largest gain was 0.00 J/m², or 0% of their mean surface energy.", "The records give the forms so found, but a film with no such start may have missed as much.", "In PBEsol, Quantum ESPRESSO's energies for each area differ from VASP's by 1.1% on average, in 82 of our bare films.", "On average over the 319 of our bare ZrO2 films that had both, one-shot HSE06 differs from self-consistent HSE06 by 0.2% in the energy for each area, +0.05 eV (+0.6%) in the ionisation energy and +0.12 eV (+2.4%) in the gap."], "thickness_at_the_crystal's_density_nm": 2.11, "r²SCAN+rVV10_phase": "Of the 70 bonds that its middle has as cut, it has broken 0, and it has made 0 new. As vectors they lie 0.08 Å from the crystal's. The coordination there is 6.6. So it keeps its phase.", "energies": {"about": "The film's energy over that of its crystal, for the area of its two faces, so it's their mean.", "surface_energy_J_per_m2": {"r²SCAN+rVV10": 1.774, "r²SCAN": 1.512, "PBEsol": 1.463, "LDA": 1.745, "one-shot HSE06": 1.379, "HSE06": 1.379, "spread_as_percent_of_the_main_value": 22}, "the_compound's_usual_phase": "monoclinic (P2₁/c)", "the_film's_energy_over_that_phase's_crystal_meV_per_cation": {"r²SCAN+rVV10": 391.0, "r²SCAN": 353.5, "PBEsol": 346.1, "LDA": 390.5, "one-shot HSE06": 339.2, "HSE06": 339.7}, "its_own_crystal's_part_of_that_meV_per_cation": {"r²SCAN+rVV10": 34.8, "r²SCAN": 50.0, "PBEsol": 52.3, "LDA": 40.1, "one-shot HSE06": 62.4, "HSE06": 62.7}}, "r²SCAN+rVV10_stress": {"about": "The film's stress beyond its crystal's, as the mean of its two faces. It's positive where a face would shrink, and x is along the cell's first axis.", "surface_stress_N_per_m": {"xx": 0.89, "yy": 0.83, "xy": -5.46}}, "r²SCAN+rVV10_polarisation": {"cations'_mean_shift_against_the_anions_along_x_y_and_the_normal_A": {"in_the_crystal": [0.0, -0.289, 0.0], "in_the_film's_middle": [0.005, -0.257, 0.0]}, "about_that_shift": "The film's is the crystal's, plus the mean change in each middle cation's offset from the centre of the 8 anions that are its nearest in the unstrained crystal.", "that_shift_in_the_middle_along_the_crystal's_as_percent_of_it": 89}, "levels_eV": {"the_top's_vacuum_over_the_bottom's": {"r²SCAN+rVV10": 0.0, "r²SCAN": 0.0, "PBEsol": 0.0, "LDA": 0.0, "HSE06": 0.0}, "about_the_edges": "Against the vacuum beside each face. The film's own edges are its last filled and first empty levels, wherever in the film they lie. The crystal's edges are those of the bulk, placed by the mean potential at the middle layers' cations, so they leave out surface states and confinement.", "the_film's_own_edges": {"r²SCAN+rVV10": {"top": {"ionisation_energy": 7.58, "electron_affinity": 3.57}, "bottom": {"ionisation_energy": 7.58, "electron_affinity": 3.57}, "gap": 4.01}, "one-shot HSE06": {"top": {"ionisation_energy": 8.34, "electron_affinity": 3.12}, "bottom": {"ionisation_energy": 8.34, "electron_affinity": 3.12}, "gap": 5.22}, "HSE06": {"top": {"ionisation_energy": 8.3, "electron_affinity": 3.19}, "bottom": {"ionisation_energy": 8.3, "electron_affinity": 3.19}, "gap": 5.11}}, "the_crystal's_edges": {"r²SCAN+rVV10": {"top": {"ionisation_energy": 7.79, "electron_affinity": 3.41}, "bottom": {"ionisation_energy": 7.79, "electron_affinity": 3.41}, "gap": 4.38}, "one-shot HSE06": {"top": {"ionisation_energy": 8.54, "electron_affinity": 2.93}, "bottom": {"ionisation_energy": 8.54, "electron_affinity": 2.93}, "gap": 5.61}, "HSE06": {"top": {"ionisation_energy": 8.55, "electron_affinity": 3.04}, "bottom": {"ionisation_energy": 8.55, "electron_affinity": 3.04}, "gap": 5.51}}}, "r²SCAN+rVV10_structure": {"about": "Coordinations are Hoppe's effective ones, with their weighted bond lengths. An anion's charge is Bader's, with its hydrogens'. A face's anions are those down to 1.2 Å under its outer layer of cations.", "space_group_within_0.05_A": "Pc", "its_cut_leaves_two_like_faces": true, "the_crystal": {"coordination": 6.8, "bond_A": 2.148, "bader_charge_e": 2.68, "anions": ["4 O on 3 cations at 2.12 Å, -1.33 e", "4 O on 4 cations at 2.19 Å, -1.35 e"]}, "layers_of_cations_from_the_top": {"coordination": [4.8, 6.1, 6.5, 6.6, 6.6, 6.5, 6.1, 4.8], "bond_A": [2.057, 2.122, 2.138, 2.143, 2.143, 2.138, 2.122, 2.057], "bader_charge_e": [2.6, 2.67, 2.68, 2.68, 2.68, 2.68, 2.67, 2.6]}, "spacings_between_them_A": [2.67, 2.658, 2.647, 2.644, 2.647, 2.658, 2.67], "their_changes_from_the_crystal's_percent": [1.3, 0.8, 0.4, 0.3, 0.4, 0.8, 1.3], "each_face's_anions_and_any_foreign_ones_inside": {"top": ["2 O on 2 cations at 2.02 Å, -1.27 e", "1 O on 3 cations at 2.10 Å, -1.32 e", "1 O on 4 cations at 2.24 Å, -1.35 e"], "bottom": ["2 O on 2 cations at 2.02 Å, -1.27 e", "1 O on 3 cations at 2.10 Å, -1.32 e", "1 O on 4 cations at 2.24 Å, -1.35 e"]}, "cell_A": [[5.062, 0.0, 0.0], [0.0, 5.085, 0.0], [0.0, 0.0, 34.6]], "fractional_positions": {"O": "0.4953 0.0007 0.7980; 0.0047 0.5296 0.7930; 0.9627 0.0654 0.7456; 0.4827 0.5045 0.7392; 0.4812 0.0067 0.7227; 0.9570 0.5798 0.7142; 0.0593 0.0949 0.6693; 0.5307 0.5068 0.6589; 0.5336 0.0079 0.6479; 0.0606 0.6007 0.6363; 0.9392 0.1058 0.5934; 0.4690 0.5078 0.5808; 0.4678 0.0082 0.5724; 0.9385 0.6084 0.5593; 0.0674 0.1096 0.5172; 0.5373 0.5079 0.5039; 0.5373 0.0079 0.4962; 0.0674 0.6096 0.4828; 0.9384 0.1083 0.4408; 0.4676 0.5081 0.4277; 0.4688 0.0077 0.4192; 0.9389 0.6057 0.4067; 0.0602 0.1004 0.3637; 0.5332 0.5076 0.3521; 0.5302 0.0065 0.3411; 0.0589 0.5945 0.3307; 0.9565 0.0793 0.2858; 0.4808 0.5062 0.2773; 0.4822 0.0039 0.2608; 0.9623 0.5648 0.2544; 0.0039 0.0288 0.2070; 0.4945 0.4998 0.2020", "Zr": "0.2589 0.2524 0.7709; 0.7440 0.7641 0.7665; 0.7406 0.2553 0.6954; 0.2631 0.7585 0.6877; 0.2670 0.2550 0.6190; 0.7374 0.7572 0.6104; 0.7369 0.2558 0.5427; 0.2680 0.7563 0.5338; 0.2679 0.2562 0.4662; 0.7368 0.7557 0.4574; 0.7372 0.2571 0.3896; 0.2667 0.7548 0.3810; 0.2626 0.2581 0.3123; 0.7401 0.7549 0.3046; 0.7435 0.2634 0.2335; 0.2584 0.7518 0.2291"}}, "run_times": ["a crystal's r²SCAN+rVV10 relaxation in VASP, with steps from PET-MAD, 2 runs (12 atoms): 274 to 1,361 s each on 16 vCPUs (AMD EPYC).", "a search of the faces with the learned potential PET-MAD, 2 runs (48 atoms): 99 to 329 s each on 16 vCPUs (Intel Xeon).", "a film's r²SCAN+rVV10 relaxation in VASP, with steps from PET-MAD (48 atoms): 827 s on 16 vCPUs (AMD EPYC).", "relaxations with the learned potential PET-MAD (48 atoms): 45 s on 8 vCPUs (Intel Xeon).", "a film's single points in VASP, in r²SCAN+rVV10, r²SCAN, PBEsol and the LDA, with Bader's charges by critic2 (48 atoms): 824 s on 16 vCPUs (Intel Xeon).", "a film's one-shot HSE06 single point in VASP, after one in r²SCAN+rVV10 (48 atoms): 467 s on 16 vCPUs (AMD EPYC).", "a film's HSE06 single point in VASP, after one in r²SCAN+rVV10 (48 atoms): 5,964 s on 32 vCPUs (AMD EPYC).", "a crystal's single points in VASP, in r²SCAN+rVV10, r²SCAN, PBEsol and the LDA, with Bader's charges by critic2 (12 atoms): 202 s on 8 vCPUs (AMD EPYC).", "a crystal's one-shot HSE06 single point in VASP, after one in r²SCAN+rVV10, 3 runs (12 atoms): 118 to 197 s each on 8 vCPUs (AMD EPYC).", "a crystal's HSE06 single point in VASP, after one in r²SCAN+rVV10 (12 atoms): 620 s on 16 vCPUs (AMD EPYC).", "a crystal's single points in VASP, in r²SCAN+rVV10, r²SCAN, PBEsol and the LDA, with Bader's charges by critic2, 2 runs (12 atoms): 179 to 240 s each on 16 vCPUs (AMD EPYC).", "a crystal's HSE06 single point in VASP, after one in r²SCAN+rVV10, 2 runs (12 atoms): 1,148 to 1,197 s each on 32 vCPUs (AMD EPYC)."]}